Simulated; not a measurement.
{"formula": "Fe2B", "space_group": "I4/mcm", "property": "orbital make-up of the electronic states", "method": {"name": "r²SCAN, with Löwdin's projections of the states", "program": "our DFT code", "known_error": "In our tests on 61 crystals, our DFT code and VASP agreed within 0.05 eV on a centre and 1 point on a share nine times in ten, but another choice of orbitals often changes a share by 10 to 60% of itself, and typically moves a centre by 0.1 eV, or by 0.3 for an early metal's d and 0.7 for a metal's p."}, "notes": ["Our DFT code projects the states on free atoms' orbitals, made orthogonal by Löwdin's method, and our own script averages over energy, so counts and shares are approximate.", "A shell's centre is the mean energy of the middle 80% of its filled states, over all its element's atoms, and its marks are the means around their 10% and 90% points. Its count includes its share of the bonds, so a formally empty shell has one too.", "Energies are from the Fermi level, and states are counted down to −12 eV, or −17 for B 2p. A shell may have gaps between its marks, so its centre is a mean and needn't be a level. Weight in a distant band can pull a mark far out, and the centre too.", "Densities of states are of both spins, and are converged to about 5%, except beside narrow peaks and in dips. Those at the Fermi level are averaged over about 0.1 eV, so beside a steep edge they take in its tail.", "The rest of the states lies in shells that aren't named, such as most elements' outer s, or in no orbital, as between the atoms. Most metals' empty p shells aren't projected on, so their neighbours' counts and shares take in part of that weight.", "The remaining notes are on the crystal's structure and ground state.", "r²SCAN can give a metal moments that are too large, or that the real one lacks, and can choose the wrong order."], "caution": "The crystal's structure or ground state is in some doubt; see the notes after the results.", "values": {"filled_shells": {"Fe 3d": {"electrons_per_atom": 6.7, "centre_eV": -2.95, "lower_mark_eV": -5.4, "upper_mark_eV": -1.0}, "B 2p": {"electrons_per_atom": 2.8, "centre_eV": -5.07, "lower_mark_eV": -8.8, "upper_mark_eV": -2.0}}, "states_at_the_fermi_level_per_eV_per_atom": 0.5, "mean_states_per_eV_per_atom_in_ranges_from_the_fermi_level": {"−1.5 to 0 eV": 0.57, "−0.3 to 0 eV": 0.45, "0 to 0.3 eV": 0.43, "0 to 1.5 eV": 0.62}, "shares_at_the_fermi_level_percent": {"Fe 3d": 87, "B 2p": 7, "the rest": 6}, "states_at_the_fermi_level_per_eV_per_atom_of_its_element": {"Fe 3d": 0.65, "B 2p": 0.11}}, "structure": {"cell": {"a": 5.095, "c": 4.231}, "sites": [["Fe", "8h", 0.1676, 0.6676, 0], ["B", "4a", 0, 0, 0.25]], "relaxed_in": "r²SCAN", "starting_structure": "a measured one from the Crystallography Open Database"}, "ground_state": {"method": "r²SCAN", "program": "our DFT code", "energy_above_hull_meV_per_atom": 0, "magnetic_order": "ferromagnetic"}, "notes_on_the_results": {"notes": ["Within 1.5 eV of the Fermi level the density of states, per eV and atom and averaged over about 0.1 eV, is highest (1.07) at the lower end of that range. Within 1.5 eV of the Fermi level it is lowest (0.36) at +0.25 eV.", "The remaining notes are on the crystal's structure and ground state.", "Learned potentials relaxed some other structures of this formula and put them higher, and DFT didn't calculate them, so one may still be lower."]}, "run_times": {"this_property": ["Our DFT code, r²SCAN single point with density of states (6 atoms, 11×11×11 k-mesh, 20×20×20 k-mesh for the density of states, spin-polarised): 27 s on 16 vCPUs (Intel Xeon)."]}}